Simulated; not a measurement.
{"formula": "Li2PuSbSe4", "space_group": "P2/m", "property": "relaxed structure and formation energy", "method": {"name": "r²SCAN", "program": "dft", "known_error": "On compounds of Pa to Cm in our tests, with or without rVV10, it missed over 50 measured formation enthalpies by 0.07 to 0.08 eV per atom and 147 volumes by 2.2% on average."}, "notes": ["A learned potential took the relaxation's first steps, and DFT finished it. No distortion of lower symmetry was looked for, except any that an order of spins or orbitals brings, so the crystal may be unstable against one.", "The values with spin–orbit coupling rest on a further run, with no atom moved and the spins started along c. All the others leave it out. With Pa to Cm we haven't tested the coupling's effect on the formation energy against measurement, and it can differ much between functionals and between programs.", "The hull is built from a list of measured and predicted phases of these elements, in the same method. Most of those were relaxed by a learned potential and then loosely by DFT, which in a few left the potential's cell as it was.", "In our tests the cohesive energies of Th to Cm missed by up to 1 eV per atom.", "The density takes Pu's mass number as 244.", "A label such as Li1 counts that element's sites, in the structure's order.", "Our list of phases has no other structure of this formula, so none was compared.", "A partly filled 5f shell has several states in r²SCAN, and a calculation can end in one that is up to 0.1 eV per atom above the lowest, with another gap and another ranking of the magnetic orders.", "The moments on plutonium are the spins alone, without the orbital moment, which opposes the spin and is usually as large or larger. The real moments on plutonium, and their order, may be quite different, or they may vanish. With five 5f electrons plutonium's real moment is about 1 μB at most, and with six it is zero, so a larger spin here doesn't mean a larger real moment.", "Plutonium has no stable isotope, so this crystal is radioactive.", "With spin–orbit coupling a gap in r²SCAN is usually too narrow, so it needn't be nearer the real one than the gap without.", "r²SCAN can choose the wrong magnetic order, or give one to a crystal that really has none."], "structure": {"cell": {"a": 6.92, "b": 4.127, "c": 7.143, "beta": 110.36}, "sites": [["Li", "1a", 0, 0, 0], ["Li", "1f", 0, 0.5, 0.5], ["Pu", "1e", 0.5, 0.5, 0], ["Sb", "1g", 0.5, 0, 0.5], ["Se", "2m", 0.2437, 0, 0.7432], ["Se", "2n", 0.2445, 0.5, 0.2506]], "relaxed_in": "r²SCAN", "before_relaxation": {"source": "a calculated one from the Alexandria database", "space_group": "P2/m", "cell": {"a": 6.91, "b": 4.112, "c": 7.144, "beta": 110.47}, "sites": [["Li", "1a", 0, 0, 0], ["Li", "1f", 0, 0.5, 0.5], ["Pu", "1e", 0.5, 0.5, 0], ["Sb", "1g", 0.5, 0, 0.5], ["Se", "2m", 0.2451, 0, 0.7466], ["Se", "2n", 0.241, 0.5, 0.2481]]}}, "values": {"formation_energy_eV_per_atom": -1.226, "energy_above_hull_meV_per_atom": 12, "cohesive_energy_eV_per_atom": 3.61, "band_gap_eV": 0.75, "gap_is_direct": false, "least_direct_gap_eV": 0.77, "density_g_per_cm3": 6.04, "volume_Å3_per_atom": 23.9, "magnetic_order": "antiferromagnetic", "kind_of_order_is_decided_in_this_method": true, "net_moment_μB_per_formula_unit": 0.0, "formation_energy_with_spin_orbit_eV_per_atom": -1.211, "band_gap_with_spin_orbit_eV": 0.62, "dimensions_of_bonding": 3, "is_polar": false, "nearest_neighbours_Å": {"Li–Se": 2.84, "Sb–Se": 2.88, "Pu–Se": 2.92}, "neighbours": {"Li1": "6 Se (4 at 2.87 and 2 at 2.89 Å) [LiSe₆ octahedron]", "Li2": "6 Se (4 at 2.84 and 2 at 2.85 Å) [LiSe₆ octahedron, angles 87 to 93°]", "Pu": "6 Se at 2.92 Å [PuSe₆ octahedron]", "Sb": "6 Se (2 at 2.88 and 4 at 2.89 Å) [SbSe₆ octahedron]", "Se1": "3 Li (2 at 2.84 and 1 at 2.89 Å), 1 Sb at 2.88 Å and 2 Pu at 2.92 Å", "Se2": "3 Li (1 at 2.85 and 2 at 2.87 Å), 2 Sb at 2.89 Å and 1 Pu at 2.92 Å"}, "lowest_mixture_of_other_formulas": [{"formula": "LiSbSe2", "space_group": "C2/c", "share_of_atoms": 0.5, "formation_energy_eV_per_atom": -0.718, "structure_is_by_analogy": true}, {"formula": "Pu2Se3", "space_group": "Pnma", "share_of_atoms": 0.312, "formation_energy_eV_per_atom": -1.955, "structure_is_from": "the Materials Project"}, {"formula": "Li2Se", "space_group": "Fm-3m", "share_of_atoms": 0.188, "formation_energy_eV_per_atom": -1.429, "structure_is_from": "the Materials Project"}], "energy_above_that_mixture_meV_per_atom": 12}, "notes_on_the_results": {"notes": ["Through its 6 Se, Li1 shares edges with 6 Li, 4 Pu and 2 Sb, and corners with 6 Sb. Through its 6 Se, Li2 shares edges with 6 Li, 2 Pu and 4 Sb, and corners with 6 Pu. Through its 6 Se, Pu shares edges with 6 Li, 2 Pu and 4 Sb, and corners with 6 Li. Through its 6 Se, Sb shares edges with 6 Li, 4 Pu and 2 Sb, and corners with 6 Li.", "The formation energy is relative to bcc Li, distorted δ-Pu (not its usual form, antiferromagnetic in r²SCAN, unlike the real metal), rhombohedral Sb and trigonal Se.", "Its gap is called direct or indirect in the zone of the magnetic cell, which is twice as large as the crystal's primitive cell and folds its bands. r²SCAN puts the filled 5f levels of plutonium too high and the empty ones too low, so the real gap may be much wider than r²SCAN's.", "Spin–orbit coupling changes the gap by at most a third, and on average narrows the direct gaps by under a third of the least one, so the bands are taken not to be inverted by it."]}, "run_times": {"relaxation_and_ground_state": ["The learned potential PET-OMat, first guess at the structure, which DFT may not use (8 atoms): 8 s on 4 vCPUs (AMD EPYC).", "r²SCAN single point, 4 runs (8 atoms, spin-polarised): from 64 s (54 k-points) to 1.9 min (112 k-points, light settings) on 4 vCPUs (Intel Xeon), summing to 6.4 min.", "r²SCAN single point, 11 runs (spin-polarised): from 15 s (16 atoms, 56 k-points, light settings) to 2.0 min (16 atoms, 120 k-points) on 16 vCPUs, summing to 8.7 min.", "r²SCAN relaxation (8 atoms, 96 k-points, spin-polarised, 7 steps): 92 s on 16 vCPUs (Intel Xeon).", "r²SCAN single point with band energies, 3 runs (16 atoms, spin-polarised): from 53 s (32 k-points, bands at 11 k-points) to 2.1 min (120 k-points, bands at 105 k-points) on 16 vCPUs, summing to 4.1 min.", "r²SCAN+SOC single point with band energies, 2 runs (16 atoms, 32 k-points): 6.7 min (with a search for the band edges over many further k-points) and 7.1 min (bands at 11 k-points) on 16 vCPUs.", "Together these used 7.9 vCPU-hours."]}}